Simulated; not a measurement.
{"series": "NH2* → NH* + H* on CsCl-type RuSi(110)", "what_changes": "the layer that covers the face", "about": "These values are gathered from the members' own records, and the series may have further members that aren't given here. A pair of members is compared in the methods that have both. The methods disagree on it if two put it in opposite orders, each by more than any stated margin, and it's otherwise too close to tell if one is within that margin. Signs are counted likewise. A percentage is null where the mean size is within the margin. Agreement between methods doesn't show that they're right.", "quantities": [{"quantity": "the top above the reactants, in eV", "methods_and_checks": ["Plane-wave PAW DFT. rev-vdW-DF2 made the structures and vibrations, from starts that learned potentials proposed, and r²SCAN+rVV10, optB88-vdW and RPBE are single points on those structures. optB88-vdW is close kin to rev-vdW-DF2, so their agreement shows little. RPBE has no dispersion, so it binds large fragments too weakly, to the slab and to each other. A star marks what is adsorbed. Energies are electronic, with no zero-point energy unless they say so. PET-MAD ran with D3 dispersion. A covered cell keeps its whole layer, and no barrier to getting through that is counted. Against 15 barriers of small molecules on Ru, Rh, Ir and NiAl, derived from measurements (three are those of functionals that match molecular beams, one of them RPBE), the mean absolute error was 0.41 eV (46% of the mean size) in rev-vdW-DF2, 0.50 (55%) in r²SCAN+rVV10, 0.35 (39%) in optB88-vdW and 0.16 (18%) in RPBE. On average rev-vdW-DF2 put the 7 from the gas 0.56 eV (77%) too low, the 5 splittings on the surface 0.29 eV (31%) too low and the 3 recombinations 0.28 eV (22%) too high. In rev-vdW-DF2, 29 differences between them of over 0.2 eV (0.87 on average) were 58% off, and 86% had the right sign. So rev-vdW-DF2 missed our pass mark (0.2 eV and 25%, with differences under 50% off and 85% right in sign). RPBE met it. Trends between faces are barely tested. No measured case had a halogen, a precursor or a large ligand, or was on Mo or a silicide. That check is of clean faces. Among spectators only two values were checked, water's binding among O on Ru and CO's barrier to burning among O on Rh (with 0.44 of a layer, against the measured 0.5), and the mean absolute error was 0.18 eV (20% of the mean size) in rev-vdW-DF2, 0.33 (37%) in r²SCAN+rVV10, 0.18 (21%) in optB88-vdW and 0.27 (30%) in RPBE. These are too few for a pass."], "members": [{"member": "none", "rev-vdW-DF2": 0.98, "r²SCAN+rVV10": 0.97, "optB88-vdW": 1.09, "RPBE": 1.22}, {"member": "Si*, 14 in the cell, or 14.4 a nm²", "note": "Its own record lists doubts.", "rev-vdW-DF2": 0.63, "r²SCAN+rVV10": 0.48, "optB88-vdW": 0.65, "RPBE": 0.93}], "agreement": {"margin": 0.05, "all methods but RPBE": {"on_each_member's_sign": {"agree": 2, "disagree": 0}, "on_each_pair's_order": {"agree": 1, "disagree": 0}}, "all methods": {"on_each_member's_sign": {"agree": 2, "disagree": 0}, "on_each_pair's_order": {"agree": 1, "disagree": 0}}, "r²SCAN+rVV10 against rev-vdW-DF2": {"on_each_member's_sign": {"agree": 2, "disagree": 0}, "on_each_pair's_order": {"agree": 1, "disagree": 0}, "mean_difference": -0.08, "mean_absolute_difference_as_percent_of_the_mean_size": 9.9, "mean_absolute_difference_in_changes_between_members_as_percent_of_their_mean_size": 40.0}, "optB88-vdW against rev-vdW-DF2": {"on_each_member's_sign": {"agree": 2, "disagree": 0}, "on_each_pair's_order": {"agree": 1, "disagree": 0}, "mean_difference": 0.065, "mean_absolute_difference_as_percent_of_the_mean_size": 8.1, "mean_absolute_difference_in_changes_between_members_as_percent_of_their_mean_size": 25.7}, "RPBE against rev-vdW-DF2": {"on_each_member's_sign": {"agree": 2, "disagree": 0}, "on_each_pair's_order": {"agree": 1, "disagree": 0}, "mean_difference": 0.27, "mean_absolute_difference_as_percent_of_the_mean_size": 33.5, "mean_absolute_difference_in_changes_between_members_as_percent_of_their_mean_size": 17.1}}}]}